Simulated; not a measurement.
{"formula": "Y5Sn2Sb2", "space_group": "Cmce", "property": "magnetic ordering temperature, exchange couplings and magnons", "method": {"name": "r²SCAN linear response, with a classical Monte Carlo", "program": "The DFT code and UppASD 6.0.2"}, "notes": ["The spins are turned slightly, with all the electrons free to relax, and the energy is mapped on E = −Σ J e·e over pairs of unit vectors, so a positive J favours parallel spins.", "The Curie–Weiss temperature is much rougher than an ordering temperature, and can have the wrong sign where couplings compete.", "A coupling's neighbours are the number of such pairs that an atom of its first site has, on average.", "An element's sites are numbered as they come in the structure.", "The values leave out spin–orbit coupling."], "caution": "Some of these results are doubtful; see the notes after them.", "values": {"curie_temperature_K": 70, "mean_field_temperature_K": 84, "curie_weiss_temperature_K": 84, "model_keeps_the_order": true, "magnon_bandwidth_meV": 294, "mean_spins_with_what_they_induce_μB": {"Y1": 0.17, "Y2": 0.23}, "chief_couplings": [{"pair": "Y1–Y2", "distance_Å": 3.67, "neighbours": 4, "J_meV": 0.73}, {"pair": "Y1–Y2", "distance_Å": 3.69, "neighbours": 4, "J_meV": 1.31}, {"pair": "Y2–Y2", "distance_Å": 3.79, "neighbours": 1, "J_meV": 4.55}, {"pair": "Y2–Y2", "distance_Å": 3.79, "neighbours": 1, "J_meV": 2.64}, {"pair": "Y2–Y2", "distance_Å": 4.15, "neighbours": 1, "J_meV": -0.26}, {"pair": "Y2–Y2", "distance_Å": 4.29, "neighbours": 2, "J_meV": 0.77}, {"pair": "Y2–Y2", "distance_Å": 4.29, "neighbours": 2, "J_meV": 0.57}, {"pair": "Y2–Y2", "distance_Å": 5.37, "neighbours": 2, "J_meV": 0.79}, {"pair": "Y2–Y2", "distance_Å": 5.62, "neighbours": 1, "J_meV": 1.62}, {"pair": "Y2–Y2", "distance_Å": 6.65, "neighbours": 1, "J_meV": 1.35}]}, "structure": {"cell": {"a": 15.334, "b": 8.117, "c": 8.142}, "sites": [["Y", "4a", 0, 0, 0], ["Y", "16g", 0.1353, 0.1658, 0.3362], ["Sn", "8f", 0, 0.1366, 0.6363], ["Sb", "8d", 0.2027, 0, 0]], "relaxed_in": "r²SCAN+rVV10", "starting_structure": "a calculated one from the Alexandria database"}, "ground_state": {"method": "r²SCAN+rVV10", "program": "dft", "energy_above_hull_meV_per_atom": 11, "magnetic_order": "ferromagnetic"}, "notes_on_the_results": {"notes": ["No d or f shell in it has a moment of over 0.25 μB, so the model takes the atoms with the largest moments for its spins. Such moments needn't act as rigid spins, so its temperatures may be far off.", "In this calculation it is a metal.", "All of one atom's couplings add up to: Y1 +14.6, Y2 +22.8 meV. The model fades them out between 12 and 24 Å, and each sum is of the faded ones, though the chief couplings are given whole. Couplings that aren't listed change these sums markedly.", "In the model this order is stable against every small turn, so no spiral, canting or other order lies lower.", "Moments this small change their size as they turn, which the model leaves out, so the temperatures may be wrong by a factor of two or more.", "The magnons are from linear spin-wave theory without anisotropy, and the stiffness D of ħω = Dq² is 902 meV Å², the geometric mean of three principal values that run from 790 to 1100. That is an exchange stiffness A of 1.5 pJ/m. But the long waves depend too much on distant couplings for that to be given as a value. The higher magnons would be broadened by the electrons' spin flips. The model holds these small moments at a fixed size, so its magnons may be far off.", "The response is on a k-mesh of 216 points, with a smearing of 0.1 eV.", "A metal's distant couplings converge slowly. In our test on 142 metals of up to 16 atoms, by the force theorem, a k-mesh 1.5 times as fine, with the couplings faded out by 36 Å, changed the mean-field temperature by a median 1%. It changed those stiffnesses and magnon speeds that we would give as values by a median 3%, and one in ten by over 14%, and it reversed the order's stability against small turns in 9 of the metals.", "The remaining notes are on the crystal's structure and ground state.", "DFT often gives a metal weak moments that the real one lacks, so this one's may not be real."]}, "run_times": {"this_property": ["r²SCAN single point (18 atoms, 36 k-points, spin-polarised, light settings): 26 s on 4 vCPUs (AMD EPYC).", "r²SCAN single point with exchange couplings (18 atoms, 216 k-points, spin-polarised): 68 min on 16 vCPUs (Intel Xeon).", "UppASD, classical Heisenberg Monte Carlo temperature scan with the model's ground state and spin waves (10 spins and 5,802 couplings per cell, supercells of some thousands of spins): 7.7 min on 2 vCPUs (Intel Xeon).", "Together these used 18 vCPU-hours."]}}